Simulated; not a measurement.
{"formula": "Zn2InSn2", "space_group": "P4/mbm", "property": "electric field gradients and quadrupole couplings", "method": {"name": "r²SCAN", "program": "dft", "known_error": "In our tests on 74 crystals, 83 quadrupole couplings of various elements lay typically 10% from the measured ones, and within 25% four times in five, though small ones can be far off."}, "notes": ["The gradients are for atoms at rest. Vzz is the tensor's principal value of largest size. A coupling is the size of eQVzz/h, for the isotope's tabulated quadrupole moment Q (Stone, IAEA, INDC(NDS)-0833, 2021).", "Spin–orbit coupling is left out, which can move the gradients at and beside In and Sn. In our tests it moved some heavy elements' by next to nothing, and Bi's in Bi₂Se₃ by over half.", "The remaining notes are on the crystal's structure and ground state.", "r²SCAN puts grey tin, the reference for Sn, about 0.1 eV per atom too far below white tin, the metal (against the real difference in Mehl et al., arXiv:2010.07168). So a metal's formation energy can be about 0.1 eV too high for each Sn atom, as our fit to measured intermetallics also finds, with a wide scatter. That changes its energy above the hull only where elemental Sn is a competing phase."], "caution": "Some of these results are doubtful; see the notes after them.", "structure": {"cell": {"a": 7.332, "c": 4.105}, "sites": [["Zn", "4g", 0.1202, 0.6202, 0], ["In", "2a", 0, 0, 0], ["Sn", "4h", 0.3156, 0.8156, 0.5]], "relaxed_in": "r²SCAN", "starting_structure": "a calculated one from the Alexandria database"}, "values": {"sites": {"Zn": {"Vzz_1e21_V_per_m2": -2.77, "asymmetry": 0.31, "isotope": "67Zn", "quadrupole_coupling_size_MHz": 8.17, "highest_NQR_line_MHz": 2.41}, "In": {"Vzz_1e21_V_per_m2": 6.72, "asymmetry": 0.0, "Vzz_axis": "along c", "isotope": "115In", "quadrupole_coupling_size_MHz": 125, "highest_NQR_line_MHz": 20.9}, "Sn": {"Vzz_1e21_V_per_m2": 7.64, "asymmetry": 0.26}}}, "ground_state": {"method": "r²SCAN", "program": "dft", "energy_above_hull_meV_per_atom": 170, "magnetic_order": "none"}, "notes_on_the_results": {"notes": ["By Löwdin's projections, In's p orbital along the axis of Vzz holds 0.59 electrons, and the two across it 0.78 each on average. These counts move charge from anions to cations, so they compare only between sites with like neighbours, and to about 0.03 electron. In our tests an imbalance of under 0.2 electron followed the gradient poorly.", "At Zn and Sn, a coarser mesh of k-points may change the gradient by up to a quarter, or by 0.04 × 10²¹ V/m² where it is small."]}, "run_times": {"this_property": ["r²SCAN single point with electric field gradients (10 atoms, 1,792 k-points): 17 s on 16 vCPUs (AMD EPYC).", "r²SCAN single point with electric field gradients (10 atoms, 792 k-points): 51 s on 4 vCPUs (Intel Xeon).", "r²SCAN single point (10 atoms, 384 k-points): 35 s on 4 vCPUs (Intel Xeon).", "Together these used 10 vCPU-minutes."]}}